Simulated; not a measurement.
{"formula": "Sr2CuCl6", "space_group": "P2_1/c", "property": "phonon spectrum", "method": {"name": "harmonic phonons by finite displacements in r²SCAN+rVV10", "program": "The DFT code for the forces and phonopy 4.13 for the interpolation, with our own scripts for the force constants and sums", "known_error": "In our tests of r²SCAN on magnetic insulators, mostly with a U, the highest optical frequency at Γ, without any longitudinal shift, was typically 1% from the measured one and at worst 35% (17 crystals), and the entropy, which lacks the spins' part, up to 22% too low (4)."}, "notes": ["The force constants are from frozen waves at 8 distinct wavevectors, on a superlattice that is at least 12 Å across.", "The LO–TO splitting is from Born charges and ε∞ found by perturbation theory with PBEsol+U, on the crystal as relaxed in PBEsol+U, with a U of 7 eV on Cu, so the longitudinal modes and the highest frequency are less sure than the rest.", "The optical frequencies at Γ are without the shift of the longitudinal modes.", "The sums over the modes are given whether or not the crystal survives to each temperature, and leave out anharmonicity, thermal expansion and the spins' part.", "An instability between the calculated wavevectors could be missed, as could a weak one to a uniform strain.", "The Debye temperature is that of a Debye spectrum with the same mean frequency, and can lie far from the usual one, which rests on the sound waves.", "The dispersion's lines are in the reciprocal axes of the conventional cell, and run from Γ up to the wave that doubles the primitive cell. A point with * is interpolated, which is least sure for the lowest branches, and can make a real mode imaginary. At ζ = 0 the longitudinal modes have their shift for that direction.", "Wavevectors q are in the reciprocal axes of the conventional cell.", "The remaining notes are on the crystal's structure and ground state.", "Without a U, the gap in r²SCAN+rVV10 of a compound with moments on an open d shell can be several times too narrow.", "r²SCAN+rVV10 can choose the wrong magnetic order, or give one to a crystal that really has none."], "caution": "The crystal's structure or ground state is in some doubt; see the notes after the results.", "values": {"has_imaginary_modes": false, "highest_frequency_cm-1": 310, "optical_frequencies_at_gamma_cm-1": [53, 63, 73, 76, 76, 76, 84, 84, 91, 91, 100, 100, 102, 111, 114, 115, 118, 119, 124, 125, 129, 137, 146, 151, 154, 156, 157, 162, 163, 163, 165, 165, 176, 179, 186, 190, 197, 202, 204, 205, 206, 213, 220, 229, 236, 250, 250, 262, 264, 302, 304], "highest_longitudinal_frequency_at_gamma_cm-1": 309, "frequencies_at_zone_boundary_cm-1": {"q = (1/2, 1/2, 0)": [39, 39, 56, 56, 58, 58, 67, 67, 75, 75, 84, 84, 98, 98, 103, 103, 110, 110, 118, 118, 125, 125, 136, 136, 139, 139, 154, 154, 157, 157, 159, 159, 168, 168, 177, 177, 184, 184, 189, 189, 199, 199, 210, 210, 224, 224, 229, 229, 257, 257, 264, 264, 304, 304], "q = (0, 0, 1/2)": [40, 40, 43, 43, 64, 64, 70, 70, 77, 77, 85, 85, 93, 93, 102, 102, 112, 112, 121, 121, 123, 123, 128, 128, 138, 138, 153, 153, 157, 157, 165, 165, 171, 171, 173, 173, 180, 180, 197, 197, 201, 201, 212, 212, 224, 224, 231, 231, 250, 250, 263, 263, 309, 309], "q = (1/2, 0, 1/2)": [41, 41, 50, 50, 56, 56, 72, 72, 77, 77, 93, 93, 100, 100, 106, 106, 110, 110, 114, 114, 120, 120, 138, 138, 141, 141, 150, 150, 152, 152, 162, 162, 168, 168, 173, 173, 181, 181, 191, 191, 198, 198, 212, 212, 217, 217, 234, 234, 259, 259, 263, 263, 304, 304], "q = (1/2, 0, 0)": [41, 45, 51, 57, 57, 61, 65, 66, 73, 82, 87, 92, 93, 99, 102, 106, 107, 111, 115, 122, 123, 130, 132, 138, 141, 146, 148, 152, 154, 154, 159, 160, 166, 166, 167, 171, 179, 181, 189, 194, 198, 204, 211, 214, 215, 226, 233, 233, 255, 259, 264, 264, 303, 306], "q = (0, 1/2, 1/2)": [42, 42, 56, 56, 58, 58, 76, 76, 78, 78, 88, 88, 93, 93, 103, 103, 112, 112, 112, 112, 125, 125, 132, 132, 134, 134, 152, 152, 156, 156, 159, 159, 170, 170, 176, 176, 190, 190, 192, 192, 205, 205, 206, 206, 223, 223, 236, 236, 251, 251, 263, 263, 306, 306], "q = (0, 1/2, 0)": [43, 43, 46, 46, 67, 67, 72, 72, 83, 83, 87, 87, 97, 97, 99, 99, 104, 104, 118, 118, 122, 122, 129, 129, 133, 133, 150, 150, 157, 157, 168, 168, 170, 170, 179, 179, 188, 188, 195, 195, 200, 200, 208, 208, 221, 221, 239, 239, 253, 253, 263, 263, 303, 303], "q = (1/2, 1/2, 1/2)": [45, 45, 53, 53, 62, 62, 64, 64, 75, 75, 85, 85, 90, 90, 106, 106, 116, 116, 118, 118, 129, 129, 130, 130, 142, 142, 144, 144, 154, 154, 161, 161, 169, 169, 181, 181, 183, 183, 196, 196, 198, 198, 210, 210, 221, 221, 232, 232, 257, 257, 263, 263, 303, 303]}, "dispersion_cm-1": {"(ζ, 0, 0)": {"ζ = 0": [0, 0, 0, 53, 63, 73, 75, 76, 76, 84, 90, 91, 91, 100, 100, 106, 111, 114, 116, 119, 120, 124, 125, 129, 137, 145, 152, 155, 156, 157, 163, 163, 165, 165, 176, 179, 186, 190, 192, 201, 202, 204, 205, 208, 220, 223, 229, 236, 250, 256, 262, 265, 303, 304], "ζ = 1/4*": [33, 35, 53, 54, 58, 61, 63, 74, 77, 77, 89, 93, 95, 95, 103, 106, 107, 113, 115, 120, 122, 123, 127, 136, 136, 141, 145, 155, 155, 159, 159, 163, 169, 172, 174, 176, 184, 185, 187, 197, 197, 202, 210, 211, 220, 223, 233, 233, 255, 255, 263, 264, 303, 305], "ζ = 1/2": [41, 45, 51, 57, 57, 61, 65, 66, 73, 82, 87, 92, 93, 99, 102, 106, 107, 111, 115, 122, 123, 130, 132, 138, 141, 146, 148, 152, 154, 154, 159, 160, 166, 166, 167, 171, 179, 181, 189, 194, 198, 204, 211, 214, 215, 226, 233, 233, 255, 259, 264, 264, 303, 306]}, "(0, ζ, 0)": {"ζ = 0": [0, 0, 0, 56, 63, 73, 76, 76, 76, 84, 84, 91, 91, 100, 101, 101, 111, 114, 115, 119, 119, 125, 129, 136, 137, 145, 151, 153, 156, 157, 162, 163, 163, 165, 176, 179, 184, 190, 194, 197, 202, 204, 206, 213, 213, 229, 236, 238, 250, 253, 262, 265, 302, 304], "ζ = 1/4*": [24, 25, 37, 53, 62, 69, 75, 78, 79, 82, 86, 88, 92, 99, 99, 104, 105, 115, 116, 119, 119, 123, 126, 131, 136, 144, 149, 152, 153, 157, 165, 166, 167, 168, 178, 179, 186, 188, 195, 197, 200, 202, 206, 211, 216, 226, 237, 239, 251, 254, 262, 264, 303, 304], "ζ = 1/2": [43, 43, 46, 46, 67, 67, 72, 72, 83, 83, 87, 87, 97, 97, 99, 99, 104, 104, 118, 118, 122, 122, 129, 129, 133, 133, 150, 150, 157, 157, 168, 168, 170, 170, 179, 179, 188, 188, 195, 195, 200, 200, 208, 208, 221, 221, 239, 239, 253, 253, 263, 263, 303, 303]}, "(0, 0, ζ)": {"ζ = 0": [0, 0, 0, 53, 64, 73, 75, 76, 76, 84, 84, 91, 91, 100, 100, 104, 111, 114, 119, 119, 123, 124, 125, 129, 137, 145, 151, 155, 155, 157, 163, 163, 165, 165, 175, 176, 179, 186, 190, 202, 204, 205, 206, 213, 220, 222, 229, 236, 250, 251, 262, 265, 304, 308], "ζ = 1/4*": [21, 22, 37, 53, 56, 67, 72, 75, 79, 80, 86, 90, 91, 97, 99, 107, 110, 117, 117, 119, 122, 124, 125, 129, 137, 142, 151, 155, 155, 158, 164, 164, 167, 167, 174, 175, 179, 186, 189, 201, 202, 204, 208, 213, 222, 222, 230, 235, 250, 250, 262, 264, 306, 309], "ζ = 1/2": [40, 40, 43, 43, 64, 64, 70, 70, 77, 77, 85, 85, 93, 93, 102, 102, 112, 112, 121, 121, 123, 123, 128, 128, 138, 138, 153, 153, 157, 157, 165, 165, 171, 171, 173, 173, 180, 180, 197, 197, 201, 201, 212, 212, 224, 224, 231, 231, 250, 250, 263, 263, 309, 309]}}, "density_of_states": {"bin_width_cm-1": 20, "percent_of_modes": [0, 2, 7, 8, 9, 10, 10, 10, 10, 9, 7, 6, 4, 4, 0, 4]}, "mean_frequency_cm-1": 151, "mean_frequency_by_element_cm-1": {"Sr": 108, "Cu": 150, "Cl": 166}, "debye_temperature_of_the_mean_frequency_K": 290, "widest_gap_cm-1": 37, "branch_groups": [{"branches": 48, "range_cm-1": [0, 239], "kinetic_energy_percent": {"Cl": 66, "Sr": 25}}, {"branches": 4, "range_cm-1": [250, 265], "kinetic_energy_percent": {"Cl": 80, "Cu": 19}}, {"branches": 2, "range_cm-1": [302, 310], "kinetic_energy_percent": {"Cl": 55, "Cu": 45}}], "zero_point_energy_meV_per_atom": 28.1, "vibrational_free_energy_meV_per_atom": {"50 K": 27, "100 K": 23, "200 K": 1, "298 K": -32, "600 K": -175, "1000 K": -425}, "vibrational_entropy_J_per_K_mol_atoms": {"50 K": 4.6, "100 K": 13.4, "200 K": 27.2, "298 K": 36.5, "600 K": 53.4, "1000 K": 66.0}, "isochoric_heat_capacity_J_per_K_mol_atoms": {"50 K": 8.5, "100 K": 16.9, "200 K": 22.3, "298 K": 23.7, "600 K": 24.6, "1000 K": 24.8}, "isochoric_specific_heat_at_298_K_J_per_g_K": 0.472, "mean_on_site_force_constant_N_per_m": {"Sr": 73, "Cu": 115, "Cl": 66}, "rms_displacement_along_one_axis_at_298_K_Å": {"Sr": 0.122, "Cu": 0.132, "Cl": 0.131}, "rms_displacement_along_one_axis_at_0_K_Å": {"Sr": 0.047, "Cu": 0.052, "Cl": 0.06}, "rms_displacement_by_axis_at_298_K_Å": {"Sr": {"a": 0.133, "b": 0.114, "c": 0.123}, "Cu": {"a": 0.128, "b": 0.154, "c": 0.112}, "Cl": {"a": 0.137, "b": 0.135, "c": 0.125}}}, "structure": {"cell": {"a": 6.254, "b": 7.757, "c": 10.873, "beta": 123.9}, "sites": [["Sr", "4e", 0.2878, 0.1157, 0.7396], ["Cu", "2a", 0, 0, 0], ["Cl", "4e", 0.1414, 0.0213, 0.243], ["Cl", "4e", 0.2244, 0.6812, 0.0552], ["Cl", "4e", 0.3631, 0.1532, 0.0473]], "relaxed_in": "r²SCAN+rVV10", "starting_structure": "a calculated one from the Alexandria database"}, "ground_state": {"method": "r²SCAN+rVV10", "program": "dft", "energy_above_hull_meV_per_atom": 6, "magnetic_order": "ferromagnetic", "kind_of_order_is_decided_in_this_method": false}, "notes_on_the_results": {"notes": ["The zone's boundary is listed only where a wave doubles the cell. The softest mode there has 50% of its kinetic energy on Sr, 40% on Cl and 11% on Cu.", "The forces are those of its calculated ferromagnetic order at 0 K.", "The remaining notes are on the crystal's structure and ground state.", "The magnetic order is undecided, since the lowest states are too close to rank with confidence."]}, "run_times": {"this_property": ["r²SCAN+rVV10 single point, 132 runs (spin-polarised): from 23 s (18 atoms, 64 k-points) to 2.5 min (36 atoms, 32 k-points) on 16 vCPUs, summing to 2.8 h.", "PBEsol+U single point, 4 runs (18 atoms, spin-polarised): from 13 s (12 k-points, light settings) to 26 s (24 k-points) on 4 vCPUs (Intel Xeon), summing to 78 s.", "PBEsol+U single point, 2 runs (18 atoms, 96 k-points, spin-polarised): 15 to 19 s each on 16 vCPUs (Intel Xeon).", "PBEsol+U search for the lowest filling of the orbitals, 2 runs (18 atoms, 8 k-points, spin-polarised, light settings): 17 to 28 s each on 4 vCPUs (Intel Xeon).", "PBEsol+U relaxation (18 atoms, 54 k-points, spin-polarised, 4 steps): 13 s on 16 vCPUs (AMD EPYC).", "PBEsol+U single point with band energies, 2 runs (18 atoms, 96 k-points, spin-polarised): 16 s (bands at 40 k-points) and 47 s (bands at 121 k-points) on 16 vCPUs (Intel Xeon).", "PBEsol+U DFPT permittivity and Born charges with their ground state (18 atoms, 48 k-points, further k-points of its own for the field's response, spin-polarised): 79 s on 16 vCPUs (Intel Xeon).", "phonopy, phonon spectrum and thermal properties from given force constants (18 atoms): 4 s on 4 vCPUs (AMD EPYC).", "phonopy, phonon density of states from given force constants (18 atoms): 2 s on 4 vCPUs (AMD EPYC).", "phonopy, phonon dispersion from given force constants (18 atoms): 2 s on 4 vCPUs (AMD EPYC).", "Together these used 46 vCPU-hours."]}}